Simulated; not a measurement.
{"fragment": "CHCOH", "formula": "C2H2O", "face": "Rh(211)", "about": "Part of a network of reactions for the thermal atomic layer deposition of Rh on itself. The slab was cut from the crystal at rev-vdW-DF2's lattice (a = 3.811 Å), and is 8.4 Å thick, with its lowest 50% of atoms held. It has (111) terraces three atoms wide, between (100) steps. In rev-vdW-DF2's tests of this slab with Cl, CO and an adatom, a finer k-mesh than the energies' moved an energy of adsorption by up to 0.02 eV (1.3%), a wider cell (where the site was the same) by 0.006 eV (0.4%), and more held layers by 0.03 eV (1.7%), where the percentages are of those energies' mean size. The clean slab has no moment in rev-vdW-DF2, but r²SCAN+rVV10 has a magnetic state that is 2 meV an atom lower, which isn't used.", "method": "Plane-wave PAW DFT. rev-vdW-DF2 made the structures and vibrations, from starts that learned potentials proposed, and r²SCAN+rVV10, optB88-vdW and RPBE are single points on those structures. optB88-vdW is close kin to rev-vdW-DF2, so their agreement shows little, and RPBE has no dispersion, so it binds large fragments too weakly. A star marks what is adsorbed. Each fragment is alone in its cell on a clean face, where a film that grows is crowded and rough. Energies are electronic, with no zero-point energy unless they say so. The slab is Rh72, with its lowest 36 atoms held, in a cell of 1.07 nm² by 25 Å, with a dipole correction. Its k-mesh is 2×2 shifted for structures and 3×3 for energies, which are extrapolated from a Gaussian smearing of 0.2 eV. Each energy had a search for lower electronic states. rev-vdW-DF2's also tested for a magnet, and the other methods have spin only where it found one. Free molecules and solids were relaxed in rev-vdW-DF2 too, in cells and meshes of their own, and each method has one cutoff for them and the slab. Atoms count as bonded within 1.22 times the sum of their covalent radii plus 0.1 Å, and hollows of different stacking aren't told apart. Wavenumbers are with the slab held still, so by the reduced mass the stretch of a bond to one of its atoms is too low, by up to about half where that atom is much the lighter.", "search": "The learned potential PET-MAD relaxed 112 starts, which were made by docking it at random sites. It then tried 64 changes to the lowest. Another learned potential relaxed 144 more starts. DFT relaxed 4 of the proposed structures.", "known_errors": ["Against 9 binding energies of H, O and small molecules on Ru, Rh and Ir, derived from measurements, the mean absolute error was 0.33 eV (29% of the mean size) in rev-vdW-DF2, 0.49 (43%) in r²SCAN+rVV10, 0.33 (29%) in optB88-vdW and 0.29 (25%) in RPBE. In rev-vdW-DF2, all of them were too strong. RPBE's error is mostly that of NH₃ and two alkanes, which it binds too weakly or not at all. In rev-vdW-DF2, 7 differences between them of over 0.2 eV (0.61 on average) were 25% off, and 100% had the right sign. So rev-vdW-DF2 missed our pass mark (0.2 eV and 25%, with differences under 50% off and 85% right in sign). Trends between faces are barely tested. No measured case had a halogen, a precursor or a large ligand, or was on Mo or a compound.", "A random 75 early fragments were searched again, about three times as hard and from another seed. In rev-vdW-DF2 that found a state over 0.1 eV lower (3% of a mean formation energy) in 6 of them, by at most 0.8 eV. The larger ones among them had had about 50 to 65 starts on PET-MAD, where later ones have 112."], "adsorption_energy_eV": {"reaction": "CHCOH(g) → CHCOH*", "rev-vdW-DF2": -3.81, "r²SCAN+rVV10": -4.22, "optB88-vdW": -3.66, "RPBE": -2.75, "range": "1.47 eV, 41% of their mean size (0.56 eV without RPBE)", "signs": "agree"}, "formation_energy_eV": {"reaction": "2 CH4(g) + H2O(g) → CHCOH* + 4 H2(g)", "rev-vdW-DF2": 1.69, "r²SCAN+rVV10": 1.77, "optB88-vdW": 1.77, "RPBE": 2.89, "range": "1.20 eV, 59% of their mean size (0.08 eV without RPBE)", "signs": "agree"}, "desorption": {"about": "Whole, by detailed balance with an ideal gas, assuming that every collision sticks with no barrier, on 15 sites a nm². It may react sooner. The adsorbate's atoms vibrate harmonically on a rigid slab, with imaginary modes and those under 50 cm⁻¹ raised to that, which understates the entropy of what is loosely bound.", "°C": [200, 300, 400], "rev-vdW-DF2_zero_point_change_on_adsorbing_eV": 0.08, "free_energy_of_adsorption_at_10_Pa_eV": {"rev-vdW-DF2": [-2.41, -2.13, -1.85], "r²SCAN+rVV10": [-2.82, -2.54, -2.25], "optB88-vdW": [-2.26, -1.98, -1.69], "RPBE": [-1.35, -1.06, -0.78]}, "log10_rate_constant_per_s": {"rev-vdW-DF2": [-21.6, -14.7, -9.8], "r²SCAN+rVV10": [-26.0, -18.3, -12.9], "optB88-vdW": [-20.0, -13.3, -8.7], "RPBE": [-10.3, -5.3, -1.8], "range": [15.7, 13.0, 11.1], "range_without_RPBE": [6.0, 5.0, 4.2]}}, "in_rev-vdW-DF2": {"bonded": "C to 2 Rh (×2)", "bonds_to_the_slab_Å": {"C1–Rh(s)": [2.06, 2.07], "C3–Rh(s)": [2.08, 2.08]}, "own_bonds_Å": {"C1–H2": 1.1, "C1–C3": 1.44, "C3–O4": 1.36, "O4–H5": 0.98}, "bader_charge_e": -0.29, "bader_charges_e": {"C1": -0.22, "H2": 0.07, "C3": 0.37, "O4": -1.06, "H5": 0.56}, "work_function_eV": {"clean": 5.15, "with_it": 5.09}, "d_band_centre_of_the_bonded_atoms_when_clean_eV": -1.73, "largest_move_of_a_slab_atom_Å": 0.11, "wavenumbers_cm-1": "147 164 274 339 378 411 496 636 770 990 1032 1166 1306 2961 3521", "poses_and_their_eV_above_it_on_the_structures_mesh": [["C to 2 Rh (×2)", 0.0], ["C to 3 Rh; H to 1 Rh; C to 2 Rh", 0.11], ["C to 2 Rh (×2)", 0.25], ["C to 2 Rh (×2); O to 1 Rh", 0.34]], "structure_Å": "C1 0.00 0.00 0.65; H2 -0.15 0.67 1.52; C3 1.12 -0.90 0.66; O4 1.94 -0.89 1.75; H5 2.68 -1.51 1.58; Rh(s) -0.23 0.75 -1.27; Rh(s) -1.67 -1.03 0.00; Rh(s) 1.87 -0.97 -1.28; Rh(s) 0.42 -2.74 -0.01"}, "run_times": ["a search for a fragment's poses with the learned potential PET-MAD (77 atoms): 682 s on 16 vCPUs (Intel Xeon).", "relaxations with a learned potential, and not DFT (77 atoms): 21 s on one shared H100.", "rev-vdW-DF2 relaxation of a slab, 5 runs (72 to 77 atoms): 34 to 302 s each on 16 vCPUs (AMD EPYC, Intel Xeon).", "rev-vdW-DF2 single point on a slab, with a search for lower electronic states, 3 runs (72 to 77 atoms): 25 to 363 s each on 16 vCPUs (AMD EPYC).", "r²SCAN+rVV10 single point on a slab, with a search for lower electronic states, 2 runs (72 to 77 atoms): 122 to 282 s each on 16 vCPUs (AMD EPYC).", "optB88-vdW single point on a slab, with a search for lower electronic states, 2 runs (72 to 77 atoms): 38 to 66 s each on 16 vCPUs (AMD EPYC).", "RPBE single point on a slab, with a search for lower electronic states, 2 runs (72 to 77 atoms): 29 to 95 s each on 16 vCPUs (AMD EPYC, Intel Xeon).", "rev-vdW-DF2 force constants of an adsorbate by finite differences in the DFT code (77 atoms): 538 s on 16 vCPUs (AMD EPYC)."]}